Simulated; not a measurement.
{"formula": "Rb4CuSi2O7", "space_group": "P-1", "property": "infrared spectrum", "method": {"name": "r²SCAN, from the harmonic vibrations at Γ and the Born charges, with those charges from Berry phases, and with the electronic permittivity in HSE06", "program": "dft", "known_error": "In our tests of r²SCAN on 200 measured infrared and Raman lines of 41 crystals, half of the frequencies were within 1.6% and nine in ten within 7%, soft ones worst, but no intensity was compared with a measurement; none of those tests was on a magnet."}, "notes": ["In our tests HSE06's electronic permittivity was 5% below the measured one in MnO, and 7 to 25% below PBEsol+U's in four oxides.", "By symmetry, the optical modes are 18Ag, seen in Raman spectra alone; and 21Au, seen in infrared spectra alone.", "Only a few kinds of bond are examined in naming a mode's motion, so it may also stretch others.", "The lines are at their harmonic, transverse frequencies. Stability away from Γ wasn't calculated. Intensities are areas, averaged over directions and for a mole of the formula as it's written. A relative one has the largest as 100, and is null where symmetry forbids the line. Only the main shares of the kinetic energy are given.", "The remaining notes are on the crystal's structure and ground state.", "r²SCAN can choose the wrong magnetic order, or give one to a crystal that really has none."], "caution": "The crystal's structure or ground state is in some doubt; see the notes after the results.", "structure": {"cell": {"a": 6.279, "b": 7.131, "c": 7.156, "alpha": 114.57, "beta": 100.43, "gamma": 107.86}, "sites": [["Rb", "2i", 0.1804, 0.4204, 0.7791], ["Rb", "2i", 0.4357, 0.9567, 0.7235], ["Cu", "1a", 0, 0, 0], ["Si", "2i", 0.2825, 0.4202, 0.275], ["O", "1h", 0.5, 0.5, 0.5], ["O", "2i", 0.0245, 0.2599, 0.267], ["O", "2i", 0.2957, 0.6415, 0.2628], ["O", "2i", 0.3133, 0.2296, 0.0638]], "relaxed_in": "r²SCAN", "starting_structure": "a calculated one from the Materials Project"}, "values": {"infrared_active_lines": 21, "strongest_line_cm-1": 995, "its_intensity_km_per_mol": 1436, "total_intensity_km_per_mol": 6252, "highest_polar_longitudinal_frequency_cm-1": 1063, "lines": [{"frequency_cm-1": 58, "symmetry": "Ag", "relative_intensity": null, "raman_active": true, "kinetic_energy": "Rb 99%"}, {"frequency_cm-1": 63, "symmetry": "Au", "relative_intensity": 2, "raman_active": false, "kinetic_energy": "O 40%, Rb 35%, Cu 19%"}, {"frequency_cm-1": 73, "symmetry": "Ag", "relative_intensity": null, "raman_active": true, "kinetic_energy": "Rb 95%"}, {"frequency_cm-1": 77, "symmetry": "Au", "relative_intensity": 0, "raman_active": false, "kinetic_energy": "Rb 79%"}, {"frequency_cm-1": 82, "symmetry": "Ag", "relative_intensity": null, "raman_active": true, "kinetic_energy": "Rb 98%"}, {"frequency_cm-1": 82, "symmetry": "Au", "relative_intensity": 0, "raman_active": false, "kinetic_energy": "Rb 80%"}, {"frequency_cm-1": 89, "symmetry": "Au", "relative_intensity": 1, "raman_active": false, "kinetic_energy": "Rb 80%, O 16%"}, {"frequency_cm-1": 90, "symmetry": "Ag", "relative_intensity": null, "raman_active": true, "kinetic_energy": "Rb 87%"}, {"frequency_cm-1": 97, "symmetry": "Ag", "relative_intensity": null, "raman_active": true, "kinetic_energy": "Rb 100%"}, {"frequency_cm-1": 106, "symmetry": "Ag", "relative_intensity": null, "raman_active": true, "kinetic_energy": "Rb 91%"}, {"frequency_cm-1": 110, "symmetry": "Au", "relative_intensity": 6, "raman_active": false, "kinetic_energy": "Rb 45%, O 41%"}, {"frequency_cm-1": 116, "symmetry": "Au", "relative_intensity": 5, "raman_active": false, "kinetic_energy": "O 51%, Rb 25%, Cu 18%"}, {"frequency_cm-1": 127, "symmetry": "Au", "relative_intensity": 4, "raman_active": false, "kinetic_energy": "Rb 35%, O 33%, Cu 27%"}, {"frequency_cm-1": 130, "symmetry": "Au", "relative_intensity": 8, "raman_active": false, "kinetic_energy": "O 39%, Cu 27%, Rb 27%"}, {"frequency_cm-1": 149, "symmetry": "Ag", "relative_intensity": null, "raman_active": true, "kinetic_energy": "O 74%, Rb 18%", "motion": "turns Si₂O₇ groups"}, {"frequency_cm-1": 170, "symmetry": "Au", "relative_intensity": 10, "raman_active": false, "kinetic_energy": "O 63%"}, {"frequency_cm-1": 181, "symmetry": "Ag", "relative_intensity": null, "raman_active": true, "kinetic_energy": "O 77%", "motion": "turns Si₂O₇ groups"}, {"frequency_cm-1": 199, "symmetry": "Au", "relative_intensity": 4, "raman_active": false, "kinetic_energy": "O 50%, Cu 36%"}, {"frequency_cm-1": 237, "symmetry": "Ag", "relative_intensity": null, "raman_active": true, "kinetic_energy": "O 76%, Si 23%", "motion": "turns Si₂O₇ groups"}, {"frequency_cm-1": 273, "symmetry": "Ag", "relative_intensity": null, "raman_active": true, "kinetic_energy": "O 99%", "motion": "bends Si₂O₇ groups"}, {"frequency_cm-1": 306, "symmetry": "Ag", "relative_intensity": null, "raman_active": true, "kinetic_energy": "O 90%", "motion": "bends Si₂O₇ groups"}, {"frequency_cm-1": 319, "symmetry": "Au", "relative_intensity": 13, "raman_active": false, "kinetic_energy": "O 55%, Cu 40%"}, {"frequency_cm-1": 325, "symmetry": "Au", "relative_intensity": 2, "raman_active": false, "kinetic_energy": "O 99%", "motion": "bends Si₂O₇ groups"}, {"frequency_cm-1": 353, "symmetry": "Au", "relative_intensity": 0, "raman_active": false, "kinetic_energy": "O 57%, Cu 25%, Si 17%", "motion": "bends Si₂O₇ groups"}, {"frequency_cm-1": 371, "symmetry": "Ag", "relative_intensity": null, "raman_active": true, "kinetic_energy": "O 69%, Si 31%", "motion": "bends Si₂O₇ groups"}, {"frequency_cm-1": 452, "symmetry": "Au", "relative_intensity": 32, "raman_active": false, "kinetic_energy": "O 71%, Si 23%", "motion": "bends Si₂O₇ groups"}, {"frequency_cm-1": 457, "symmetry": "Ag", "relative_intensity": null, "raman_active": true, "kinetic_energy": "O 80%, Si 19%", "motion": "bends Si₂O₇ groups"}, {"frequency_cm-1": 459, "symmetry": "Au", "relative_intensity": 8, "raman_active": false, "kinetic_energy": "O 56%, Si 24%, Cu 20%", "motion": "bends Si₂O₇ groups"}, {"frequency_cm-1": 498, "symmetry": "Au", "relative_intensity": 45, "raman_active": false, "kinetic_energy": "O 78%, Si 20%", "motion": "bends Si₂O₇ groups"}, {"frequency_cm-1": 508, "symmetry": "Au", "relative_intensity": 35, "raman_active": false, "kinetic_energy": "O 82%", "motion": "bends Si₂O₇ groups"}, {"frequency_cm-1": 538, "symmetry": "Ag", "relative_intensity": null, "raman_active": true, "kinetic_energy": "O 85%", "motion": "bends Si₂O₇ groups"}, {"frequency_cm-1": 626, "symmetry": "Ag", "relative_intensity": null, "raman_active": true, "kinetic_energy": "Si 51%, O 49%", "motion": "stretches Si–O symmetrically"}, {"frequency_cm-1": 815, "symmetry": "Au", "relative_intensity": 30, "raman_active": false, "kinetic_energy": "O 87%", "motion": "stretches Si–O symmetrically"}, {"frequency_cm-1": 842, "symmetry": "Ag", "relative_intensity": null, "raman_active": true, "kinetic_energy": "O 56%, Si 44%", "motion": "stretches Si–O antisymmetrically"}, {"frequency_cm-1": 856, "symmetry": "Au", "relative_intensity": 51, "raman_active": false, "kinetic_energy": "O 59%, Si 40%", "motion": "stretches Si–O antisymmetrically"}, {"frequency_cm-1": 876, "symmetry": "Ag", "relative_intensity": null, "raman_active": true, "kinetic_energy": "O 69%, Si 31%", "motion": "stretches Si–O symmetrically"}, {"frequency_cm-1": 995, "symmetry": "Au", "relative_intensity": 100, "raman_active": false, "kinetic_energy": "O 56%, Si 44%", "motion": "stretches Si–O antisymmetrically"}, {"frequency_cm-1": 1006, "symmetry": "Ag", "relative_intensity": null, "raman_active": true, "kinetic_energy": "O 54%, Si 46%", "motion": "stretches Si–O antisymmetrically"}, {"frequency_cm-1": 1013, "symmetry": "Au", "relative_intensity": 77, "raman_active": false, "kinetic_energy": "O 84%, Si 15%", "motion": "stretches Si–O antisymmetrically"}]}, "ground_state": {"method": "r²SCAN", "program": "dft", "energy_above_hull_meV_per_atom": 1, "magnetic_order": "antiferromagnetic"}, "notes_on_the_results": {"notes": ["The Born charges, as means over directions and each element's atoms, are 1.23 for Rb, 1.23 for Cu, 2.84 for Si and −1.69 for O. A line's dipole needn't follow from the mean Born charges, since their principal values run from 0.15 to 2.36 for Cu, from 1.92 to 3.78 for Si and from −3.71 to −0.97 for O.", "The remaining notes are on the crystal's structure and ground state.", "Without a U, the gap in r²SCAN of a compound with moments on an open d shell can be several times too narrow."]}, "run_times": {"this_property": ["r²SCAN finite-difference Γ-point phonons with their ground state (28 atoms, 32 k-points, spin-polarised): 9.4 min on 16 vCPUs (AMD EPYC).", "r²SCAN single point with Berry-phase polarisation, 43 runs (28 atoms, 60 k-points, spin-polarised): 15 to 94 s each on 16 vCPUs, summing to 30 min.", "HSE06 single point (28 atoms, 12 k-points, spin-polarised): 50 s on 16 vCPUs (Intel Xeon).", "HSE06 DFPT permittivity and Born charges with their ground state (28 atoms, 12 k-points, further k-points of its own for the field's response, spin-polarised): 5.7 min on 32 vCPUs (AMD EPYC).", "Together these used 14 vCPU-hours."]}}